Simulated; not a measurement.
{"formula": "Ca2Zn3Al", "space_group": "Fmmm", "property": "orbital make-up of the electronic states", "method": {"name": "r²SCAN, with Löwdin's projections of the states", "program": "our DFT code", "known_error": "In our tests on 61 crystals, our DFT code and VASP agreed within 0.05 eV on a centre and 1 point on a share nine times in ten, but another choice of orbitals often changes a share by 10 to 60% of itself, and typically moves a centre by 0.1 eV, or by 0.3 for an early metal's d and 0.7 for a metal's p."}, "notes": ["Our DFT code projects the states on free atoms' orbitals, made orthogonal by Löwdin's method, and our own script averages over energy, so counts and shares are approximate.", "A shell's centre is the mean energy of the middle 80% of its filled states, over all its element's atoms, and its marks are the means around their 10% and 90% points. Its count includes its share of the bonds, so a formally empty shell has one too.", "In our tests against measurement (in arXiv:1505.05245 and arXiv:2007.11150), r²SCAN put the d states of Zn and Cd 1.6 to 3.2 eV too high.", "Energies are from the Fermi level, and states are counted down to −17 eV. A shell may have gaps between its marks, so its centre is a mean and needn't be a level. Weight in a distant band can pull a mark far out, and the centre too.", "Densities of states are of both spins, and are converged to about 5%, except beside narrow peaks and in dips. Those at the Fermi level are averaged over about 0.1 eV, so beside a steep edge they take in its tail.", "The rest of the states lies in shells that aren't named, such as most elements' outer s, or in no orbital, as between the atoms. Most metals' empty p shells aren't projected on, so their neighbours' counts and shares take in part of that weight.", "The empty d shell of Ca is projected on for the shares, and not for the counts.", "The d shell of Ca is wide enough to take in part of the neighbours' states, so its weight at the Fermi level can be too high."], "caution": "The crystal's structure or ground state is in some doubt; see the notes after the results.", "structure": {"cell": {"a": 7.424, "b": 9.017, "c": 15.6}, "sites": [["Ca", "8f", 0.25, 0.25, 0.25], ["Ca", "8g", 0.2451, 0, 0], ["Zn", "8i", 0, 0, 0.1663], ["Zn", "16m", 0, 0.2498, 0.4171], ["Al", "8i", 0, 0, 0.334]], "relaxed_in": "r²SCAN", "starting_structure": "a calculated one from the Alexandria database"}, "values": {"filled_shells": {"Zn 3d": {"electrons_per_atom": 10.0, "centre_eV": -7.22, "lower_mark_eV": -7.5, "upper_mark_eV": -6.9}, "Al 3p": {"electrons_per_atom": 3.5, "centre_eV": -1.77, "lower_mark_eV": -4.9, "upper_mark_eV": -0.3}}, "states_at_the_fermi_level_per_eV_per_atom": 0.57, "mean_states_per_eV_per_atom_in_ranges_from_the_fermi_level": {"−1.5 to 0 eV": 0.52, "−0.3 to 0 eV": 0.68, "0 to 0.3 eV": 0.47, "0 to 1.5 eV": 0.42}, "shares_at_the_fermi_level_percent": {"Ca 3d": 36, "Al 3p": 26, "Zn 3d": 1, "the rest": 37}, "states_at_the_fermi_level_per_eV_per_atom_of_its_element": {"Ca 3d": 0.62, "Zn 3d": 0.009, "Al 3p": 0.87}}, "ground_state": {"method": "r²SCAN", "program": "our DFT code", "energy_above_hull_meV_per_atom": 42, "magnetic_order": "none"}, "notes_on_the_results": {"notes": ["Within 1.5 eV of the Fermi level the density of states, per eV and atom and averaged over about 0.1 eV, is highest (0.71) at −0.20 eV. It stays above half of that from −1.53 to +0.47 eV, which reaches beyond those 1.5 eV. Within 1.5 eV of the Fermi level it is lowest (0.32) at +0.60 eV.", "The remaining notes are on the crystal's structure and ground state.", "Another structure of this formula, one built by analogy with a form of Ca₂Ag₃Al, in space group P6_3/mmc, lies 42 meV per atom below the crystal."]}, "run_times": {"this_property": ["Our DFT code, r²SCAN single point with density of states, 2 runs (12 atoms, 7×7×7 k-mesh, 12×12×12 k-mesh for the density of states): 59 to 61 s each on 16 vCPUs (Intel Xeon).", "Of these, the runs added for the analysis of the shells (methods run: r²SCAN) used 16 vCPU-minutes.", "Of these, the runs added for the analysis of the Fermi level (methods run: r²SCAN) used 16 vCPU-minutes.", "A calculation may also rest on runs that weren't added for it."]}}